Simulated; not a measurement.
{"formula": "As2SeS2", "space_group": "P2_1/c", "property": "point defect", "of": {"defect": "Sn on As's site", "site": ["As", "4e", 0.2881, 0.673, 0.9833]}, "method": {"name": "HSE06 supercell at one k-point, with the atoms held where r²SCAN+rVV10 left them after a search in PBEsol, and corrected for its size", "program": "VASP 6.6.1, with our DFT code for the band gap and the permittivities, and pydefect 0.10.1 for the correction", "known_error": "Twenty donors' levels were 0.13 eV from measured ones on average, but the eight deeper than 0.1 eV were 0.3 off and the worst 1.2."}, "notes": ["Only the nearest neighbours are listed, so longer bonds may be left out.", "The remaining notes are on the crystal's structure and ground state.", "The gap in r²SCAN+rVV10 is typically 20 to 30% too narrow, by our tests."], "caution": "Some of these results are doubtful; see the notes after them.", "values": {"host_band_gap_eV": 1.79, "stable_charges": [1, 0, -1], "transition_levels": [{"charges": "+1/0", "above_valence_band_eV": 0.24, "below_conduction_band_eV": 1.55}, {"charges": "0/-1", "above_valence_band_eV": 0.75, "below_conduction_band_eV": 1.04}]}, "structure": {"cell": {"a": 4.483, "b": 9.458, "c": 11.921, "beta": 107.48}, "sites": [["As", "4e", 0.053, 0.1288, 0.2785], ["As", "4e", 0.2881, 0.673, 0.9833], ["Se", "4e", 0.1802, 0.0825, 0.6633], ["S", "4e", 0.0602, 0.7044, 0.5987], ["S", "4e", 0.3688, 0.6313, 0.3831]], "relaxed_in": "r²SCAN+rVV10", "starting_structure": "a calculated one from the Alexandria database"}, "ground_state": {"method": "r²SCAN+rVV10", "program": "our DFT code", "energy_above_hull_meV_per_atom": 20, "magnetic_order": "none"}, "notes_on_the_results": {"notes": ["Charges from +1 to −1 were calculated, in a supercell of 60 atoms whose images lie 9.5 Å apart. There, at one mean-value k-point, away from Γ, VASP relaxed nine defect structures with PBEsol, and then, with r²SCAN+rVV10, the best at each charge that the defect held. A relaxation stops, often at its first step in the second functional, once it is predicted to gain under 4 meV more in the first or 8 meV in the second, and that gain is counted. One that runs out of steps may have up to 50 meV left. The size correction (after Kumagai and Oba) uses a static permittivity of 7.8 to 15.4 by axis. Of two sites it is on the one that is lowest at a charge of −1, by 0.05 eV in PBEsol. Its other charges were started only there, and on another site its levels may differ.", "VASP then ran HSE06 on four of the defect's structures and on the perfect cell, with the atoms held. Those are the states that were stable in r²SCAN or might become so, and the hybrid hasn't tested any other charge. The valence-band top is the perfect cell's highest level, moved by r²SCAN's step from its k-point to the true top, and the gap of 1.8 eV is HSE06's by our DFT code.", "As the Fermi level rises through the gap, the defect's charge goes from +1 to 0, then −1. (+1/0) lies 0.24 eV above the valence-band top and 1.55 eV below the conduction-band bottom. (0/−1) lies 0.75 eV above the valence-band top and 1.04 eV below the conduction-band bottom.", "Counting from the valence-band top, the study from r²SCAN+rVV10's energies, in the same gap, has (+1/0) at 0.31 eV; (0/−1) at 0.75 eV.", "At a charge of −1, it has 2 S at 2.54 to 2.56 Å and 1 Se at 2.71 Å, where As had 2 S at 2.26 to 2.29 Å and 1 Se at 2.45 Å, and lies 0.3 Å off the site. At a charge of 0, with one unpaired electron and 48% of the atoms' spin on one Sn and one S, it has 2 S at 2.46 to 2.50 Å and 1 Se at 2.62 Å, where As had 2 S at 2.26 to 2.29 Å and 1 Se at 2.45 Å. At a charge of +1, it has 2 S at 2.40 to 2.51 Å and 2 Se at 2.57 to 3.01 Å, where As had 2 S at 2.26 to 2.29 Å and 1 Se at 2.45 Å.", "The remaining notes are on the crystal's structure and ground state.", "The crystal lies 20 meV per atom above another structure of this formula, one from our own calculations in space group P2_1/c too but with its atoms arranged differently."]}, "run_times": {"this_property": ["Our DFT code, r²SCAN single point, 2 runs (20 atoms): 12 s (20 k-points) and 32 s (84 k-points) on 4 vCPUs (Intel Xeon 6975P-C).", "Our DFT code, r²SCAN single point with band energies, 2 runs (20 atoms, 20 k-points): 24 s (bands at 19 k-points) and 32 s (bands at 63 k-points) on 4 vCPUs.", "Our DFT code, r²SCAN single point with band energies (20 atoms, 48 k-points, bands at 4 k-points): 7 s on 16 vCPUs (AMD EPYC).", "Our DFT code, HSE06 single point with band energies (20 atoms, 45 k-points, bands at 2 k-points): 4.6 min on 32 vCPUs (AMD EPYC).", "Our DFT code, r²SCAN DFPT Γ-point phonons, permittivity and Born charges with their ground state (20 atoms, 48 k-points, further k-points of its own for the field's response): 8 s on one H100 GPU.", "pydefect, finite-size charge corrections, 17 runs: 2 to 3 s each on 4 vCPUs, summing to 39 s.", "Its runs, timed or not, include those on the perfect crystal, and the semilocal search for the defect's structures."]}}